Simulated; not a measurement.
{"formula": "Sr3Pd2Al9", "space_group": "Immm", "property": "orbital make-up of the electronic states", "method": {"name": "r²SCAN, with Löwdin's projections of the states", "program": "our DFT code", "known_error": "In our tests on 61 crystals, our DFT code and VASP agreed within 0.05 eV on a centre and 1 point on a share nine times in ten, but another choice of orbitals often changes a share by 10 to 60% of itself, and typically moves a centre by 0.1 eV, or by 0.3 for an early metal's d and 0.7 for a metal's p."}, "notes": ["Our DFT code projects the states on free atoms' orbitals, made orthogonal by Löwdin's method, and our own script averages over energy, so counts and shares are approximate.", "A shell's centre is the mean energy of the middle 80% of its filled states, over all its element's atoms, and its marks are the means around their 10% and 90% points. Its count includes its share of the bonds, so a formally empty shell has one too.", "Energies are from the Fermi level, and states are counted down to −12 eV, or −17 for Al 3p. A shell may have gaps between its marks, so its centre is a mean and needn't be a level. Weight in a distant band can pull a mark far out, and the centre too.", "Densities of states are of both spins, and are converged to about 5%, except beside narrow peaks and in dips. Those at the Fermi level are averaged over about 0.1 eV, so beside a steep edge they take in its tail.", "The rest of the states lies in shells that aren't named, such as most elements' outer s, or in no orbital, as between the atoms. Most metals' empty p shells aren't projected on, so their neighbours' counts and shares take in part of that weight.", "The empty d shell of Sr is projected on for the shares, and not for the counts.", "The d shell of Sr is wide enough to take in part of the neighbours' states, so its weight at the Fermi level can be too high."], "values": {"filled_shells": {"Pd 4d": {"electrons_per_atom": 9.4, "centre_eV": -3.65, "lower_mark_eV": -5.0, "upper_mark_eV": -2.2}, "Al 3p": {"electrons_per_atom": 2.4, "centre_eV": -2.73, "lower_mark_eV": -6.4, "upper_mark_eV": -0.6}}, "states_at_the_fermi_level_per_eV_per_atom": 0.38, "mean_states_per_eV_per_atom_in_ranges_from_the_fermi_level": {"−1.5 to 0 eV": 0.45, "−0.3 to 0 eV": 0.34, "0 to 0.3 eV": 0.39, "0 to 1.5 eV": 0.35}, "shares_at_the_fermi_level_percent": {"Al 3p": 55, "Sr 4d": 26, "Pd 4d": 7, "the rest": 12}, "states_at_the_fermi_level_per_eV_per_atom_of_its_element": {"Sr 4d": 0.46, "Pd 4d": 0.18, "Al 3p": 0.33}}, "structure": {"cell": {"a": 4.453, "b": 10.328, "c": 12.844}, "sites": [["Sr", "2a", 0, 0, 0], ["Sr", "4i", 0, 0, 0.3085], ["Pd", "4h", 0, 0.2185, 0.5], ["Al", "2d", 0.5, 0, 0.5], ["Al", "8l", 0, 0.283, 0.1174], ["Al", "8l", 0, 0.3507, 0.3303]], "relaxed_in": "r²SCAN", "starting_structure": "a calculated one from the Alexandria database"}, "ground_state": {"method": "r²SCAN", "program": "our DFT code", "energy_above_hull_meV_per_atom": 67, "magnetic_order": "none"}, "notes_on_the_results": {"notes": ["Within 1.5 eV of the Fermi level the density of states, per eV and atom and averaged over about 0.1 eV, is highest (0.61) at −1.15 eV. Within 1.5 eV of the Fermi level it is lowest (0.30) at +0.80 eV."]}, "run_times": {"this_property": ["Our DFT code, r²SCAN single point with density of states, 2 runs (14 atoms, 9×9×9 k-mesh, 16×16×16 k-mesh for the density of states): 74 to 80 s each on 16 vCPUs (AMD EPYC).", "Of these, the runs added for the analysis of the shells (methods run: r²SCAN) used 20 vCPU-minutes.", "Of these, the runs added for the analysis of the Fermi level (methods run: r²SCAN) used 21 vCPU-minutes.", "A calculation may also rest on runs that weren't added for it."]}}